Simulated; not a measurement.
{"formula": "Ca5Mg2Ga2", "space_group": "Cmce", "property": "plasma frequency and Fermi velocity", "method": {"name": "r²SCAN", "program": "The DFT code and BoltzTraP2 26.3.1", "known_error": "In our tests on 28 metals, its plasma frequencies missed the measured ones by 13% in the median and were mostly too high, most of all in the magnets Fe and FeSn, at 1.7 and 2.6 times the measured."}, "notes": ["BoltzTraP2 interpolated the bands from 1313 irreducible k-points. The sums over the Fermi surface are at 300 K, without spin–orbit coupling. The plasma frequency is Drude's, unscreened. All electrons are taken to have one mean free path λ, which isn't calculated. Correlations that make electrons heavier are left out."], "values": {"plasma_frequency_eV": 2.83, "rms_fermi_velocity_1e5_m_per_s": 3.54, "resistivity_times_mean_free_path_1e-16_ohm_m2": 23.8, "lowest_plasma_frequency_eV": 2.6, "highest_plasma_frequency_eV": 2.96, "resistivity_times_mean_free_path_along_best_axis_1e-16_ohm_m2": 21.8, "resistivity_times_mean_free_path_along_worst_axis_1e-16_ohm_m2": 27.5}, "structure": {"cell": {"a": 17.433, "b": 7.971, "c": 8.048}, "sites": [["Ca", "4a", 0, 0, 0], ["Ca", "16g", 0.1216, 0.1854, 0.315], ["Mg", "8d", 0.2241, 0, 0], ["Ga", "8f", 0, 0.108, 0.6102]], "relaxed_in": "r²SCAN", "starting_structure": "a calculated one from the Alexandria database"}, "ground_state": {"method": "r²SCAN", "program": "dft", "energy_above_hull_meV_per_atom": 111, "magnetic_order": "none"}, "notes_on_the_results": {"notes": ["The plasma frequency is 2.96 eV along b, 2.90 along c and 2.60 along a, with a root mean square of 2.83. On their own k-mesh, these sums have 0.76 states per eV and atom at the Fermi level.", "The resistivity times λ is 21.8 × 10⁻¹⁶ Ω m² along b, 22.7 along c and 27.5 along a, with a harmonic mean of 23.8."]}, "run_times": {"this_property": ["r²SCAN single point with band energies, 9 runs (18 atoms, 90 k-points): from 24 s (bands at 207 k-points) to 3.3 min (bands at 1,313 k-points) on 16 vCPUs, summing to 10 min.", "BoltzTraP2, band interpolation and Boltzmann transport, 5 runs (18 atoms, 12 bands): from 3 s (36 irreducible k-points) to 10 s (1,313 irreducible k-points) on 4 vCPUs (Intel Xeon), summing to 23 s.", "Together these used 2.7 vCPU-hours."]}}